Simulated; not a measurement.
{"formula": "Re4Si7", "space_group": "C2/m", "property": "relaxed structure and ground state", "method": {"name": "vdW-DF2", "program": "VASP 6.6.1", "in_general": "The crystal is relaxed with density functional theory in VASP, a plane-wave PAW code, using vdW-DF2, a nonlocal van der Waals functional, with spin. DFT starts from a learned potential's guess (PET-MAD or PET-OMat) where that lies near the starting structure, and from the starting structure too where the guess goes far. A few collinear magnetic orders are tried wherever a moment survives, and the relaxation keeps the starting symmetry unless such an order lowers it. All this is at 0 K, for perfectly ordered crystals, without zero-point energy, spin–orbit coupling or a Hubbard U. VASP gives the energies, forces and stresses, and our own optimiser moves the atoms and the cell, with the stress corrected for the finite cutoff.", "caveats": ["The semiconductor called ReSi₂ lacks an eighth of that Si. This is Re₄Si₇, with those vacancies ordered."]}, "values": {"volume_Å3_per_atom": 14.88, "density_g_per_cm3": 9.55, "formation_energy_eV_per_atom": -0.045, "band_gap_eV": 0.0, "magnetic_order": "none"}, "structure": {"cell": {"a": 23.847, "b": 3.246, "c": 8.475, "beta": 93.53}, "sites": [["Re", "4i", 0.0578, 0, 0.4311], ["Re", "4i", 0.1876, 0, 0.3144], ["Re", "4i", 0.3124, 0, 0.1762], ["Re", "4i", 0.4381, 0, 0.0462], ["Si", "4i", 0.0188, 0, 0.1458], ["Si", "4i", 0.1317, 0, 0.6452], ["Si", "4i", 0.1421, 0, 0.0142], ["Si", "4i", 0.2699, 0, 0.8823], ["Si", "4i", 0.2882, 0, 0.4606], ["Si", "4i", 0.3956, 0, 0.7527], ["Si", "4i", 0.4727, 0, 0.351]], "relaxed_in": "vdW-DF2", "starting_structure": "a calculated one from the Materials Project", "before_relaxation": {"space_group": "Cm", "cell": {"a": 23.299, "b": 3.159, "c": 8.344, "beta": 92.85}, "sites": [["Re", "2a", 0, 0, 0], ["Re", "2a", 0.1162, 0, 0.8603], ["Re", "2a", 0.2461, 0, 0.7404], ["Re", "2a", 0.3714, 0, 0.6063], ["Re", "2a", 0.4967, 0, 0.479], ["Re", "2a", 0.6219, 0, 0.3702], ["Re", "2a", 0.746, 0, 0.2569], ["Re", "2a", 0.8705, 0, 0.114], ["Si", "2a", 0.0378, 0, 0.2848], ["Si", "2a", 0.0777, 0, 0.5751], ["Si", "2a", 0.1742, 0, 0.1253], ["Si", "2a", 0.2032, 0, 0.4507], ["Si", "2a", 0.3285, 0, 0.3119], ["Si", "2a", 0.3433, 0, 0.8905], ["Si", "2a", 0.4525, 0, 0.1844], ["Si", "2a", 0.5306, 0, 0.7798], ["Si", "2a", 0.5824, 0, 0.0745], ["Si", "2a", 0.6639, 0, 0.6784], ["Si", "2a", 0.7619, 0, 0.9712], ["Si", "2a", 0.7896, 0, 0.5455], ["Si", "2a", 0.9153, 0, 0.4139], ["Si", "2a", 0.9261, 0, 0.7871]]}}, "notes_on_the_results": {"notes": ["Relaxed Re₄Si₇: space group C2/m, 22 atoms in the primitive cell, 14.88 Å³ per atom, 9.55 g/cm³", "The crystal began in space group Cm with 22 atoms in the primitive cell, and ended within 0.03 Å of this higher symmetry.", "Neighbours: Re1, Re3 and Re4 have 8 Si at 2.45 to 2.66 Å and 4 Re at 3.06 to 3.31 Å. Re2 has 9 Si (8 at 2.54 to 2.70 and 1 at 3.18 Å) and 4 Re (2 at 3.25, 1 at 3.27 and 1 at 3.31 Å). Si1 has 5 Re (1 at 2.54, 2 at 2.56 and 2 at 2.62 Å) and 5 Si (1 at 2.58, 2 at 2.67 and 2 at 2.71 Å). Si2 has 4 Re (1 at 2.45, 2 at 2.54 and 1 at 3.18 Å) and 5 Si (2 at 2.70, 2 at 2.97 and 1 at 3.12 Å). Si3, Si4 and Si6 have 5 Re at 2.54 to 2.70 Å and 4 Si at 2.71 to 2.78 Å. Si5 has 4 Re (1 at 2.51, 2 at 2.54 and 1 at 2.63 Å) and 4 Si (2 at 2.56 and 2 at 2.70 Å). Si7 has 5 Re (2 at 2.60, 2 at 2.65 and 1 at 2.66 Å) and 3 Si (2 at 2.67 and 1 at 2.77 Å).", "DFT ends in this structure from a learned potential's guess, which lay near the starting structure.", "Formation energy: −0.045 eV per atom, from hcp Re (space group P6_3/mmc) and Si (space group Fd-3m).", "Magnetism: no moments. No lower state came from starting with parallel spins.", "Band gap (vdW-DF2): none, as the valence and conduction bands overlap, by at least 0.12 eV. The density of states at the Fermi level, averaged over about 0.1 eV, is 0.05 per eV per atom."]}, "run_times": {"this_calculation": ["The learned potential PET-MAD, first guess at the structure, which DFT may not use (22 atoms): 14 s on 4 vCPUs (AMD EPYC).", "VASP, vdW-DF2 single point, 3 runs (22 atoms, light settings): from 82 s (24 k-points, spin-polarised) to 4.6 min (80 k-points, spin-polarised) on 32 vCPUs, summing to 7.5 min.", "The learned potential PET-OMat, finite-difference Hessian to precondition DFT's relaxation, 3 runs (22 atoms): 11 to 18 s each on 4 vCPUs (AMD EPYC), summing to 41 s.", "VASP, vdW-DF2 relaxation, 3 runs (22 atoms): from 4.9 min (60 k-points, 4 steps) to 17 min (60 k-points, 13 steps) on 32 vCPUs, summing to 34 min.", "VASP, vdW-DF2 single point with band energies (22 atoms, 144 k-points, bands at 520 k-points): 15 min on 32 vCPUs (AMD EPYC).", "Together these used 30 vCPU-hours."]}}